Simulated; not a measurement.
{"formula": "Zr6PtSb2", "space_group": "P-62m", "property": "surface energy and work function", "of": {"face": "(1 1 -2 0)", "terminations": ["2 Zr, with PtSb2 at 0.98 Å beneath it as cut", "Zr, with 2 Zr at 0.37 Å beneath it as cut"]}, "method": {"name": "r²SCAN on a slab", "program": "dft", "known_error": "In our r²SCAN tests, work functions were 0.2 eV too low on average and up to 0.7 (37 faces of 16 crystals), and five elements' mean surface energies within 21% of measurement; compounds' are untested."}, "notes": ["The surface stress is rough: in our test on one face of a metal, it went from 0.8 to 1.9 N/m with the mesh and the thickness.", "The cut breaks 19.8 Zr–Zr (3.28 to 3.35 Å), 15.8 Zr–Sb (3.00 to 3.02 Å) and 2.0 Zr–Pt (3.18 Å) bonds per nm², for the two new faces together.", "The slab's two sides differ, so its energy and stress are their means, and any pair of numbers is in the order of the terminations.", "The slab is bare and stoichiometric. A learned potential (PET-OMat) chose its cut and starting positions, from which r²SCAN relaxed it, with its middle held. A reconstruction may have been missed, and no other thickness was tried.", "The values leave out spin–orbit coupling."], "structure": {"cell": {"a": 7.847, "c": 3.715}, "sites": [["Zr", "3f", 0.4059, 0, 0], ["Zr", "3g", 0.7498, 0, 0.5], ["Pt", "1a", 0, 0, 0], ["Sb", "2d", "1/3", "2/3", 0.5]], "relaxed_in": "r²SCAN", "starting_structure": "a calculated one from the Materials Project", "slab": {"atoms": 27, "thickness_A": 11.8, "surface_cell": {"a": 3.72, "b": 13.59, "gamma": 90.0}}}, "values": {"mean_surface_energy_J_per_m2": 1.64, "work_function_eV": [3.23, 3.77], "mean_tensile_surface_stress_averaged_over_directions_N_per_m": 0.7, "outer_atoms_move_out_from_slab_middle_A": [{"Zr": -0.16}, {"Zr": 0.0}]}, "ground_state": {"method": "r²SCAN", "program": "dft", "energy_above_hull_meV_per_atom": 0, "magnetic_order": "none"}, "run_times": {"this_property": ["The learned potential PET-OMat, first guess at the structure, which DFT may not use (9 atoms): 8 s on 4 vCPUs (AMD EPYC).", "The learned potential PET-OMat, screening and relaxations of candidate slabs, 3 runs (at most 112 atoms): from 30 s (1 face) to 3.1 min (9 faces) on 16 vCPUs (AMD EPYC), summing to 4.3 min.", "r²SCAN relaxation in a fixed cell, 3 runs (cell with vacuum, 6 steps): from 32 s (27 atoms, 25 k-points) to 54 s (18 atoms, 50 k-points) on 16 vCPUs (AMD EPYC), summing to 2.3 min.", "r²SCAN single point, 3 runs (cell with vacuum): from 26 s (27 atoms, 49 k-points) to 38 s (18 atoms, 105 k-points) on 16 vCPUs (AMD EPYC), summing to 98 s.", "r²SCAN single point, 3 runs (9 atoms): from 40 s (882 k-points) to 2.3 min (1,050 k-points) on 4 vCPUs (AMD EPYC), summing to 5.1 min.", "Together these used 2.5 vCPU-hours.", "These runs were for 3 cuts of its faces together."]}}